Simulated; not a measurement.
{"property": "core-level binding energies and their shifts (XPS)", "surface": "bare W(110)", "species": "What this step leaves on the surface.", "step": "Dissociative adsorption, on bare W(110): CCTBA dissociates at its Co–C bond", "equation": "CCTBA → CO* + C₁₁H₁₀Co₂O₅*", "notation": "A star marks what is bound to the surface.", "molecules": ["CCTBA, dicobalt hexacarbonyl tert-butylacetylene"], "structure_from": "r²SCAN+rVV10 in our DFT code relaxed it, after a search with a learned potential. In that functional the step's energy is -8.98 eV, where a negative one is downhill. That doesn't show that the step occurs, and the product may have lower forms.", "series": ["Core levels after a step on several surfaces: CCTBA dissociates at its Co–C bond, changing the surface"], "slab": "The slab was cut from the bulk crystal, with 4 atomic layers. The lowest 2 are held at the bulk's places. Here its cell has 64 W, 12 C, 2 Co, 6 O and 10 H in all, on 1.13 nm², which makes 0.88 of the added species per nm².", "definition": "A binding energy is the energy that takes one electron out of that atom's core shell, with the other electrons relaxed and the nuclei held, as in the main line of an X-ray photoelectron spectrum (XPS). It counts from the Fermi level. For a shift from a gas, the clean face's work function is added. A shift is this line less the other, so that a positive one is a higher binding energy. Its initial-state part is the change in the depth of the shell's Kohn–Sham level without a hole, and its final-state part is the rest, which is negative where the hole is better screened. Satellites, multiplets and vibrations are left out.", "method": "Plane-wave PAW DFT in VASP 6.6.1, in r²SCAN, RPBE and PBEsol, all on that one structure, with a cutoff of 450 eV, real-space projectors, Gaussian smearing of 0.15 eV, a Γ-centred 3×3 mesh, and the Coulomb kernel cut off across the vacuum. The PAW files are W_sv_GW, C, Co, O and H. Each energy is the difference of two self-consistent total energies, with and without the hole (ΔSCF). The hole is spherical and has no spin, and the rest of the core is frozen. The runs have no spin. The electron goes to the Fermi level. Our own classical correction, for a charge and its mirror image with the calculated dipole, takes out the repulsion of the hole's periodic images. Charges are Bader's, from critic2, and count the hole's own. They're only a rough guide to a shift, since a hole makes its atom's basin swell, and the border between two atoms of one element moves easily. So a species' gain of Bader electrons overstates what the hole draws from the slab, most of all where its atom is bonded to the surface. A bond here is a distance within about 0.4 Å of the sum of two covalent radii.", "scale": "The calculation gives only differences, so each functional is made to match one measured line of each element, which no shift depends on: Co 2p3/2 at 778.06 eV from the Fermi level in CoTe₂ (as given by Shelke et al., 2025); O 1s at 539.9 eV in H2O gas (as given by Ozaki et al., 2016); C 1s at 290.84 eV in CH4 gas (as given by Wang and Chong, 2025); W 4f7/2 at 31.4 eV from the Fermi level in tungsten (as given by the X-Ray Data Booklet).", "known_errors": "Our lab check was on faces of metals, clean and with atoms or small molecules. r²SCAN missed 19 measured shifts of the substrate's own top atoms by 0.07 eV on average, or 20% of their mean size (RPBE by 0.06 eV and PBEsol by 0.06 eV), and by 0.1 at most, and had the right sign in 15 of the 15 of 0.2 eV or more. It missed 34 binding energies by 0.20 eV on average, or 0.05% (RPBE by 0.26 eV and PBEsol by 0.27 eV), and by 0.7 at most. In a change of those from one species or surface to another it missed by 0.29 eV, or 23% of the changes' mean size. That met our own marks. It had no case like this one, with such a species on this sort of substrate, so these values' errors may be larger. A transition metal's own line in a compound is less sure: r²SCAN missed 6 measured shifts of Ti, Cr, Fe and Co between gases by 0.45 eV on average, or 18% (HSE06 by 0.30 eV). The scale of Co is set in a metallic crystal, and carries over to other materials less well. On such scales r²SCAN's binding energies of gases were off from measurements by -0.1 to +0.1 eV for Sn, -1.2 to -0.3 eV for Ti, -1.1 to -0.3 eV for Cr, +0.3 to +0.4 eV for Fe and +0.2 to +0.9 eV for Co (at most 0.3%), and no other element was tested. A distance between such a line and another element's has that error too, and shifts between like compounds should be surer. On the molecules by which we chose the PAW files, r²SCAN's shifts differed on average from those of all-electron PySCF, whose whole core relaxes, by 0.04 eV for Co (5%; 2 molecules; 0.17 eV in the final-state part alone), 0.03 eV for O (2%; 8 molecules; 0.05 eV in the final-state part alone), 0.05 eV for C (1%; 10 molecules; 0.03 eV in the final-state part alone) and 0.07 eV for W (1%; 4 molecules; 0.03 eV in the final-state part alone). In tests on Al, Cu or Ru, a line moved by 0.02 eV on average and 0.07 at most with the holes twice as far apart, at the same coverage (6 holes, in PBEsol); by 0.01 eV on average and 0.02 at most with a finer k-mesh (6 holes, in PBEsol); by 0.04 eV on average and 0.14 at most with a cutoff of 600 eV and exact projectors (6 holes, in r²SCAN). At the top of a tall species the holes' distance moved one by 0.11 eV. No thicker slab of a metal was tested. No shift of a surface species from a free molecule was checked against measurements, and such a one also has the error of the face's vacuum level. The lines are for this coverage, and include the field of the species in the other cells. In three PBEsol tests outside metals, a quarter of the coverage moved a line by 0.14 to 0.37 eV, or 14 to 27% of the species' change to the vacuum level. A line also depends on its structure: bonds 0.02 Å shorter moved one molecule's Hf 4f by 0.22 eV.", "not_calculated": "The lines of 10 further sorts of atom in or beside the species.", "substrate": {"about": "Its own lines are of a hole in a supercell of 64 atoms of the bulk crystal, at the slab's calculated lattice. The scales' crystals have lattices of their own, so even a pure metal's line can differ a little from the one that sets its scale.", "binding_energy_eV": {"W 4f7/2": {"r²SCAN": 31.39, "RPBE": 31.39, "PBEsol": 31.39}}, "clean_face's_work_function_eV": {"r²SCAN": 4.92, "RPBE": 4.68, "PBEsol": 4.92}, "work_function_with_the_species_in_r²SCAN_eV": 4.65}, "lines": [{"line": "Co 2p3/2", "atom": "Co1", "which_is": "Co in C11H10Co2O5, bonded to 4 C and Co, and to 2 W of the surface", "atoms_like_it_with_itself": 1, "bond_lengths_ang": {"C": [1.9, 1.91, 1.93, 1.94], "Co": [2.52], "surface W": [2.42, 2.68]}, "height_over_the_clean_face's_outermost_heavy_atom_ang": 1.9, "binding_energy_eV": {"r²SCAN": 778.88, "RPBE": 778.94, "PBEsol": 778.95}, "shifts": [{"from": "free CCTBA's Co bonded to 5 C and Co", "eV": {"r²SCAN": -3.07, "RPBE": -3.12, "PBEsol": -2.99}, "initial-state_part_in_r²SCAN_eV": -0.57, "final-state_part_in_r²SCAN_eV": -2.5}], "in_r²SCAN": {"bader_charge_without_and_with_the_hole_e": [0.34, 0.24], "species'_gain_of_bader_electrons_with_the_hole": 0.97, "correction_for_the_hole's_images_already_included_eV": 0.0}}, {"line": "O 1s", "atom": "O2", "which_is": "O in C11H10Co2O5, bonded to C, and to 3 W of the surface", "atoms_like_it_with_itself": 1, "bond_lengths_ang": {"C": [1.36], "surface W": [2.31, 2.32, 2.33]}, "height_over_the_clean_face's_outermost_heavy_atom_ang": 1.6, "binding_energy_eV": {"r²SCAN": 532.14, "RPBE": 532.13, "PBEsol": 532.31}, "shifts": [{"from": "free CCTBA's O bonded to C", "eV": {"r²SCAN": -2.47, "RPBE": -2.5, "PBEsol": -2.32}, "initial-state_part_in_r²SCAN_eV": 0.74, "final-state_part_in_r²SCAN_eV": -3.21}], "in_r²SCAN": {"bader_charge_without_and_with_the_hole_e": [-1.17, -0.78], "species'_gain_of_bader_electrons_with_the_hole": 0.81, "correction_for_the_hole's_images_already_included_eV": 0.0}}, {"line": "C 1s", "atom": "C3", "which_is": "C in C11H10Co2O5, bonded to O and Co, and to 4 W of the surface", "atoms_like_it_with_itself": 1, "bond_lengths_ang": {"O": [1.36], "Co": [1.93], "surface W": [2.05, 2.24, 2.47, 2.66]}, "height_over_the_clean_face's_outermost_heavy_atom_ang": 1.4, "binding_energy_eV": {"r²SCAN": 284.49, "RPBE": 284.56, "PBEsol": 284.77}, "shifts": [{"from": "free CCTBA's C bonded to O and Co (the mean of 6 such atoms, at 293.23 eV in r²SCAN, which lie from 293.15 to 293.38)", "eV": {"r²SCAN": -3.83, "RPBE": -3.65, "PBEsol": -3.55}, "initial-state_part_in_r²SCAN_eV": -0.41, "final-state_part_in_r²SCAN_eV": -3.42}], "in_r²SCAN": {"bader_charge_without_and_with_the_hole_e": [-0.18, -0.71], "species'_gain_of_bader_electrons_with_the_hole": 1.06, "correction_for_the_hole's_images_already_included_eV": 0.0}}, {"line": "Co 2p3/2", "atom": "Co4", "which_is": "Co in C11H10Co2O5, bonded to 5 C and Co, and to W of the surface", "atoms_like_it_with_itself": 1, "bond_lengths_ang": {"C": [1.75, 1.86, 1.93, 2.01, 2.24], "Co": [2.52], "surface W": [2.69]}, "height_over_the_clean_face's_outermost_heavy_atom_ang": 2.3, "binding_energy_eV": {"r²SCAN": 779.31, "RPBE": 779.35, "PBEsol": 779.36}, "shifts": [{"from": "free CCTBA's Co bonded to 5 C and Co", "eV": {"r²SCAN": -2.65, "RPBE": -2.7, "PBEsol": -2.58}, "initial-state_part_in_r²SCAN_eV": -0.31, "final-state_part_in_r²SCAN_eV": -2.34}], "in_r²SCAN": {"bader_charge_without_and_with_the_hole_e": [0.42, 0.3], "species'_gain_of_bader_electrons_with_the_hole": 0.99, "correction_for_the_hole's_images_already_included_eV": 0.0}}, {"line": "O 1s", "atom": "O5", "which_is": "O in C11H10Co2O5, bonded to C, and to 2 W of the surface", "atoms_like_it_with_itself": 1, "bond_lengths_ang": {"C": [1.36], "surface W": [2.14, 2.27]}, "height_over_the_clean_face's_outermost_heavy_atom_ang": 1.8, "binding_energy_eV": {"r²SCAN": 531.4, "RPBE": 531.45, "PBEsol": 531.63}, "shifts": [{"from": "free CCTBA's O bonded to C", "eV": {"r²SCAN": -3.2, "RPBE": -3.18, "PBEsol": -2.99}, "initial-state_part_in_r²SCAN_eV": -0.23, "final-state_part_in_r²SCAN_eV": -2.97}], "in_r²SCAN": {"bader_charge_without_and_with_the_hole_e": [-1.16, -0.76], "species'_gain_of_bader_electrons_with_the_hole": 0.83, "correction_for_the_hole's_images_already_included_eV": 0.0}}, {"line": "O 1s", "atom": "O6", "which_is": "O in C11H10Co2O5, bonded to C, and to W of the surface", "atoms_like_it_with_itself": 2, "bond_lengths_ang": {"C": [1.27], "surface W": [2.14]}, "height_over_the_clean_face's_outermost_heavy_atom_ang": 2.2, "binding_energy_eV": {"r²SCAN": 530.77, "RPBE": 530.82, "PBEsol": 530.96}, "shifts": [{"from": "free CCTBA's O bonded to C", "eV": {"r²SCAN": -3.83, "RPBE": -3.81, "PBEsol": -3.67}, "initial-state_part_in_r²SCAN_eV": -0.77, "final-state_part_in_r²SCAN_eV": -3.06}], "in_r²SCAN": {"bader_charge_without_and_with_the_hole_e": [-1.14, -0.76], "species'_gain_of_bader_electrons_with_the_hole": 0.9, "range_of_the_like_atoms'_initial-state_shifts_from_this_one_eV": [0.0, 0.11], "correction_for_the_hole's_images_already_included_eV": 0.0}}, {"line": "C 1s", "atom": "C7", "which_is": "C in C11H10Co2O5, bonded to O and Co, and to 3 W of the surface", "atoms_like_it_with_itself": 3, "bond_lengths_ang": {"O": [1.27], "Co": [1.86], "surface W": [2.2, 2.21, 2.47]}, "height_over_the_clean_face's_outermost_heavy_atom_ang": 1.7, "binding_energy_eV": {"r²SCAN": 284.78, "RPBE": 284.81, "PBEsol": 285.02}, "shifts": [{"from": "free CCTBA's C bonded to O and Co (the mean of 6 such atoms, at 293.23 eV in r²SCAN, which lie from 293.15 to 293.38)", "eV": {"r²SCAN": -3.53, "RPBE": -3.41, "PBEsol": -3.31}, "initial-state_part_in_r²SCAN_eV": -0.23, "final-state_part_in_r²SCAN_eV": -3.3}], "in_r²SCAN": {"bader_charge_without_and_with_the_hole_e": [0.13, -0.51], "species'_gain_of_bader_electrons_with_the_hole": 1.07, "range_of_the_like_atoms'_initial-state_shifts_from_this_one_eV": [-0.19, 0.23], "correction_for_the_hole's_images_already_included_eV": 0.0}}, {"line": "C 1s", "atom": "C8", "which_is": "C in CO, bonded to O, and to 4 W of the surface", "atoms_like_it_with_itself": 1, "bond_lengths_ang": {"O": [1.25], "surface W": [1.99, 2.21, 2.69, 2.69]}, "height_over_the_clean_face's_outermost_heavy_atom_ang": 1.5, "binding_energy_eV": {"r²SCAN": 284.7, "RPBE": 284.71, "PBEsol": 284.92}, "shifts": [{"from": "free CCTBA's C bonded to O and Co (the mean of 6 such atoms, at 293.23 eV in r²SCAN, which lie from 293.15 to 293.38)", "eV": {"r²SCAN": -3.61, "RPBE": -3.51, "PBEsol": -3.4}, "initial-state_part_in_r²SCAN_eV": -0.41, "final-state_part_in_r²SCAN_eV": -3.2}], "in_r²SCAN": {"bader_charge_without_and_with_the_hole_e": [0.07, -0.54], "species'_gain_of_bader_electrons_with_the_hole": 1.09, "correction_for_the_hole's_images_already_included_eV": 0.0}}, {"line": "W 4f7/2", "atom": "W9", "which_is": "surface W bonded to 10 W, and to 2 C and Co of the species", "atoms_like_it_with_itself": 2, "bond_lengths_ang": {"W": "2.62 to 3.19", "species C": [2.09, 2.31], "species Co": [2.42]}, "height_over_the_clean_face's_outermost_heavy_atom_ang": -0.1, "binding_energy_eV": {"r²SCAN": 31.26, "RPBE": 31.25, "PBEsol": 31.25}, "shifts": [{"from": "the substrate's own line", "eV": {"r²SCAN": -0.13, "RPBE": -0.14, "PBEsol": -0.15}, "initial-state_part_in_r²SCAN_eV": -0.12, "final-state_part_in_r²SCAN_eV": -0.01}], "in_r²SCAN": {"bader_charge_without_and_with_the_hole_e": [0.45, -0.15], "range_of_the_like_atoms'_initial-state_shifts_from_this_one_eV": [0.0, 0.3], "correction_for_the_hole's_images_already_included_eV": 0.0}}, {"line": "W 4f7/2", "atom": "W10", "which_is": "surface W bonded to 10 W, and to 2 C and O of the species", "atoms_like_it_with_itself": 1, "bond_lengths_ang": {"W": "2.71 to 3.29", "species C": [2.2, 2.24], "species O": [2.31]}, "height_over_the_clean_face's_outermost_heavy_atom_ang": 0.1, "binding_energy_eV": {"r²SCAN": 31.55, "RPBE": 31.54, "PBEsol": 31.54}, "shifts": [{"from": "the substrate's own line", "eV": {"r²SCAN": 0.15, "RPBE": 0.14, "PBEsol": 0.14}, "initial-state_part_in_r²SCAN_eV": 0.31, "final-state_part_in_r²SCAN_eV": -0.16}], "in_r²SCAN": {"bader_charge_without_and_with_the_hole_e": [0.57, 0.01], "correction_for_the_hole's_images_already_included_eV": 0.0}}, {"line": "W 4f7/2", "atom": "W11", "which_is": "surface W bonded to 10 W, and to C and Co of the species", "atoms_like_it_with_itself": 1, "bond_lengths_ang": {"W": "2.62 to 3.27", "species C": [2.05], "species Co": [2.68]}, "height_over_the_clean_face's_outermost_heavy_atom_ang": 0.0, "binding_energy_eV": {"r²SCAN": 31.18, "RPBE": 31.18, "PBEsol": 31.18}, "shifts": [{"from": "the substrate's own line", "eV": {"r²SCAN": -0.21, "RPBE": -0.21, "PBEsol": -0.21}, "initial-state_part_in_r²SCAN_eV": -0.2, "final-state_part_in_r²SCAN_eV": -0.01}], "in_r²SCAN": {"bader_charge_without_and_with_the_hole_e": [0.33, -0.3], "correction_for_the_hole's_images_already_included_eV": 0.0}}, {"line": "W 4f7/2", "atom": "W12", "which_is": "surface W bonded to 10 W, and to C and O of the species", "atoms_like_it_with_itself": 6, "bond_lengths_ang": {"W": "2.69 to 3.18", "species C": [2.21], "species O": [2.24]}, "height_over_the_clean_face's_outermost_heavy_atom_ang": 0.1, "binding_energy_eV": {"r²SCAN": 31.32, "RPBE": 31.31, "PBEsol": 31.32}, "shifts": [{"from": "the substrate's own line", "eV": {"r²SCAN": -0.07, "RPBE": -0.08, "PBEsol": -0.07}, "initial-state_part_in_r²SCAN_eV": 0.06, "final-state_part_in_r²SCAN_eV": -0.13}], "in_r²SCAN": {"bader_charge_without_and_with_the_hole_e": [0.38, -0.19], "range_of_the_like_atoms'_initial-state_shifts_from_this_one_eV": [-0.02, 0.28], "correction_for_the_hole's_images_already_included_eV": 0.0}}], "agreement_of_the_functionals": {"shifts_whose_sign_they_agree_on": 11, "shifts_whose_sign_they_disagree_on": 0, "other_shifts_within_0.1_eV_of_zero_in_one_or_more": 1, "their_mean_span": "0.13 eV, or 6% of the shifts' mean size"}, "clean_face's_top_atoms'_binding_energies_in_r²SCAN_eV": ["W bonded to 10 W, 0.0 Å deep: 31.16", "W bonded to 14 W, 2.2 Å deep: 31.40"], "structure": {"about": "In Å, with z along the outward normal. The atoms with lines are numbered, and the rest of the species and the slab's nearest atoms follow.", "cell_ang": [[10.951, 0.0, 0.0], [-3.65, 10.325, 0.0], [0.0, 0.0, 24.0]], "atoms": ["Co1 0.00 0.00 0.00", "O2 -2.95 0.54 -0.32", "C3 1.95 2.72 -0.54", "Co4 0.26 2.48 0.36", "O5 3.24 2.90 -0.17", "O6 -2.24 3.93 0.27", "C7 -1.36 3.18 -0.25", "C8 4.00 -2.30 -0.45", "W9 -0.73 -1.13 -2.02", "W10 -1.51 1.60 -1.78", "W11 1.19 1.42 -1.93", "W12 3.05 -3.71 -1.87", "C 1.63 -1.09 3.00", "C 1.85 0.38 2.59", "C 1.70 1.29 3.81", "C 3.25 0.53 2.01", "C 0.77 0.70 1.61", "C -0.50 1.05 1.55", "O 3.46 -3.18 0.27", "C -1.82 -0.20 -0.50", "C 0.72 -1.77 -0.34", "O 0.46 -2.93 0.21", "C 0.55 3.71 1.57", "O 0.74 4.56 2.32", "H 2.33 -1.34 3.80", "H 1.81 -1.76 2.16", "H 0.61 -1.25 3.37", "H 0.71 1.18 4.26", "H 2.44 1.02 4.56", "H 1.85 2.34 3.55", "H 3.36 -0.05 1.09", "H 3.48 1.57 1.78", "H 3.99 0.16 2.73", "H -1.41 1.13 2.12", "W 4.75 -1.09 -1.85", "W 0.27 -3.61 -1.74", "W 2.04 -1.05 -1.81", "W 3.01 4.14 -1.91", "W -2.53 4.16 -1.84", "W 3.95 1.53 -1.82", "W -3.38 -1.10 -1.90", "W -4.34 1.52 -1.91", "W 0.32 4.09 -1.80", "W -1.58 -2.41 -4.13", "W 0.24 0.20 -4.12", "W 5.78 -3.67 -1.94", "W 2.08 -4.95 -4.07", "W -0.65 2.81 -4.06", "W 2.09 2.81 -4.10", "W 3.89 -2.35 -4.08", "W -2.49 0.20 -4.09", "W 3.02 0.24 -4.08", "W 1.18 -2.38 -4.07", "W 4.82 -4.93 -4.08", "W -2.48 -3.68 -1.99", "W -3.37 2.77 -4.06", "W -5.17 4.09 -1.95"]}, "run_times": ["the ground state of a slab in VASP, in PBEsol and then RPBE and then r²SCAN (94 atoms): 6,265 s on 16 vCPUs (Intel Xeon).", "a core hole of a slab in VASP, in PBEsol and then RPBE and then r²SCAN, 12 runs (94 atoms): 5,923 to 10,731 s each on 16 vCPUs (AMD EPYC, Intel Xeon)."]}